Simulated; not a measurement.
{"formula": "Er2CoSi2", "space_group": "C2/m", "property": "plasma frequency and Fermi velocity", "method": {"name": "r²SCAN", "program": "Our DFT code and BoltzTraP2 26.3.1", "known_error": "In our tests on 28 metals, its plasma frequencies missed the measured ones by 13% in the median and were mostly too high, most of all in the magnets Fe and FeSn, at 1.7 and 2.6 times the measured."}, "notes": ["BoltzTraP2 interpolated the bands from 1301 irreducible k-points. The sums over the Fermi surface are at 300 K, without spin–orbit coupling. The plasma frequency is Drude's, unscreened. All electrons are taken to have one mean free path λ, which isn't calculated. Correlations that make electrons heavier are left out.", "These are the figures of the magnetic order that is given, and can change much with that order.", "The remaining notes are on the crystal's structure and ground state.", "Er is calculated as trivalent, with its 4f electrons held in the core, so their moment and levels are left out. Its PAW file is pslibrary's, regenerated with an added f projector that was set by agreement with VASP.", "r²SCAN puts the magnetic metals Cr, Fe and Co too low in energy beside many of their compounds, so one that has been made can seem unstable, most of all where that element is among its competing phases.", "r²SCAN can give a metal moments that are too large, or that the real one lacks, and can choose the wrong order."], "caution": "The crystal's structure or ground state is in some doubt; see the notes after the results.", "structure": {"cell": {"a": 10.217, "b": 4.126, "c": 9.884, "beta": 119.07}, "sites": [["Er", "4i", 0.0025, 0, 0.3288], ["Er", "4i", 0.1876, 0, 0.1037], ["Co", "4i", 0.2713, 0, 0.6265], ["Si", "4i", 0.349, 0, 0.4346], ["Si", "4i", 0.4964, 0, 0.1254]], "relaxed_in": "r²SCAN", "starting_structure": "a measured one from the Crystallography Open Database"}, "values": {"plasma_frequency_eV": 1.69, "rms_fermi_velocity_1e5_m_per_s": 2.33, "resistivity_times_mean_free_path_1e-16_ohm_m2": 43.7, "lowest_plasma_frequency_eV": 1.1, "highest_plasma_frequency_eV": 2.03, "resistivity_times_mean_free_path_along_best_axis_1e-16_ohm_m2": 29.6, "resistivity_times_mean_free_path_along_worst_axis_1e-16_ohm_m2": 94.6, "spin_polarisation_of_current_percent": 17}, "ground_state": {"method": "r²SCAN", "program": "our DFT code", "energy_above_hull_meV_per_atom": 3, "magnetic_order_without_4f_moments": "ferrimagnetic"}, "notes_on_the_results": {"notes": ["The plasma frequency is 2.03 eV along b, 1.80 at 11° from the normal to the bc plane and 1.10 at 11° from c, with a root mean square of 1.69.", "The resistivity times λ is 29.6 × 10⁻¹⁶ Ω m² along b, 41.2 at 8° from the normal to the bc plane and 94.6 at 8° from c, with a harmonic mean of 43.7.", "The mean plasma frequency is 1.30 eV for the majority spin and 1.09 eV for the minority spin, which add in squares. In these sums the two spins have 0.26 and 0.11 states per eV and atom, with root-mean-square velocities of 2.14 and 2.74 × 10⁵ m/s. With one relaxation time, the current's spin polarisation is 17%, in favour of the majority spin.", "The remaining notes are on the crystal's structure and ground state.", "In its magnetic order, a distortion shifts atoms by up to 0.03 Å, which is averaged out in the structure that is given."]}, "run_times": {"this_property": ["Our DFT code, r²SCAN single point with band energies, 9 runs (20 atoms, 270 k-points, spin-polarised): from 90 s (bands at 433 k-points) to 2.5 min (bands at 434 k-points) on 16 vCPUs (AMD EPYC), summing to 17 min.", "BoltzTraP2, band interpolation and Boltzmann transport, 4 runs (20 atoms): from 6 s (20 bands, 69 irreducible k-points) to 18 s (21 bands, 1,301 irreducible k-points) on 4 vCPUs (AMD EPYC), summing to 36 s.", "Together these used 4.5 vCPU-hours."]}}